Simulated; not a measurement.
{"formula": "CuAg9", "space_group": "Pmmm", "property": "plasma frequency and Fermi velocity", "method": {"name": "r²SCAN", "program": "The DFT code and BoltzTraP2 26.3.1", "known_error": "In our tests on 28 metals, its plasma frequencies missed the measured ones by 13% in the median and were mostly too high, most of all in the magnets Fe and FeSn, at 1.7 and 2.6 times the measured."}, "notes": ["The sums over the Fermi surface are at 300 K, without spin–orbit coupling. The plasma frequency is Drude's, unscreened. All electrons are taken to have one mean free path λ, which isn't calculated. Correlations that make electrons heavier are left out."], "caution": "Some of these results are doubtful; see the notes after them.", "structure": {"cell": {"a": 2.885, "b": 4.023, "c": 14.42}, "sites": [["Cu", "1a", 0, 0, 0], ["Ag", "1h", 0.5, 0.5, 0.5], ["Ag", "2q", 0, 0, 0.1928], ["Ag", "2q", 0, 0, 0.3978], ["Ag", "2t", 0.5, 0.5, 0.0935], ["Ag", "2t", 0.5, 0.5, 0.2961]], "relaxed_in": "r²SCAN", "starting_structure": "a calculated one from the Open Quantum Materials Database"}, "values": {"plasma_frequency_eV": 8.67, "rms_fermi_velocity_1e5_m_per_s": 13.6, "resistivity_times_mean_free_path_1e-16_ohm_m2": 9.2, "lowest_plasma_frequency_eV": 8.41, "highest_plasma_frequency_eV": 8.87, "resistivity_times_mean_free_path_along_best_axis_1e-16_ohm_m2": 8.89, "resistivity_times_mean_free_path_along_worst_axis_1e-16_ohm_m2": 9.42}, "ground_state": {"method": "r²SCAN", "program": "dft", "energy_above_hull_meV_per_atom": 40, "magnetic_order": "none"}, "notes_on_the_results": {"notes": ["The plasma frequency is 8.87 eV along b, 8.71 along c and 8.41 along a, with a root mean square of 8.67. On their own k-mesh, these sums have 0.26 states per eV and atom at the Fermi level.", "The resistivity times λ is 8.89 × 10⁻¹⁶ Ω m² along b, 9.30 along c and 9.42 along a, with a harmonic mean of 9.20.", "A check of the slopes at some points suggests that the interpolation makes the plasma frequency about 4% too low.", "The remaining notes are on the crystal's structure and ground state.", "Another structure of this formula, one from OQMD in space group P4/mmm, lies 10 meV per atom below the crystal."]}, "run_times": {"this_property": ["r²SCAN single point with band energies, 32 runs (10 atoms, 252 k-points): from 11 s (bands at 100 k-points) to 48 s (bands at 701 k-points) on 16 vCPUs, summing to 15 min.", "BoltzTraP2, band interpolation and Boltzmann transport, 4 runs (10 atoms, 10 bands): from 16 s (570 irreducible k-points) to 19 s (1,488 irreducible k-points) on 4 vCPUs (Intel Xeon), summing to 69 s.", "BoltzTraP2, band interpolation and Boltzmann transport, 2 runs (10 atoms, 10 bands): 67 s (3,795 irreducible k-points) and 12 min (10,528 irreducible k-points) on 32 vCPUs (AMD EPYC).", "Together these used 11 vCPU-hours."]}}